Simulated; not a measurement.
{"formula": "Ca4As2Se", "space_group": "Fd-3m", "property": "lattice thermal conductivity", "of": {"temperature_K": 300}, "method": {"name": "the phonons' Boltzmann equation with three-phonon, four-phonon and isotope scattering, and wave-like tunnelling between branches, on forces from r²SCAN+rVV10", "program": "The DFT code, phono3py 4.13 and FourPhonon 1.3, with our own scripts for the force constants", "known_error": "In our test of r²SCAN near 300 K on 44 crystals that are bonded in three dimensions, it lay typically 13% above single crystals' measured values and 50% above polycrystals', and one in ten was off by a factor of 2."}, "notes": ["The crystal is taken as perfectly ordered, and any mixing of its elements on one kind of site, as in a solid solution, would usually lower the conductivity, and greatly if their masses differ widely.", "The conductivity is a mean over directions, for the perfect lattice as it is at 0 K, whether or not that survives to this temperature.", "The force constants were fitted to the forces in 44 randomly displaced supercells, with Born charges found by perturbation theory with r²SCAN.", "The strongest bonds set the cubic forces' share, which says little of a loosely held atom.", "The carriers' medians are weighted by the heat that each mode carries, and that of the free path needn't be the product of the other two. These medians follow whichever modes still carry the heat, so more scattering can raise them.", "Branches are counted from the lowest at each wavevector.", "The phonons' mesh has 729 wavevectors, and a listed mode's share of the heat is that of all its equivalent wavevectors together. The modes nearest Γ also stand for the longer waves that the mesh misses, so their shares, and those of the lowest frequencies, depend on the mesh.", "Tunnelling between branches is in the conductivity, and is left out of the shares of the heat and of the medians.", "Wavevectors q are in the reciprocal axes of the conventional cell.", "The remaining notes are on the crystal's structure and ground state.", "The gap in r²SCAN+rVV10 is typically 20 to 30% too narrow, by our tests."], "values": {"conductivity_W_per_m_K": 4.2, "isotopically_pure_conductivity_W_per_m_K": 4.3, "conductivity_in_100_nm_grains_W_per_m_K": 2.6, "frequency_below_which_heat_is_carried_in_100_nm_grains_cm-1": {"50%": 56, "90%": 129}, "percent_of_heat_by_the_lowest_three_branches_in_100_nm_grains": 51, "lattice_thermal_diffusivity_mm2_per_s": 3.5, "isochoric_heat_capacity_MJ_per_m3_K": 1.21, "heat_carriers": {"median_free_path_nm": 51, "median_speed_km_per_s": 2.0, "median_lifetime_ps": 22, "percent_of_heat_capacity_that_carries_half_the_heat": 1.4}, "frequency_below_which_heat_is_carried_cm-1": {"50%": 39, "90%": 111}, "percent_of_heat_by_frequency_cm-1": {"0 to 20": 12, "20 to 40": 38, "40 to 60": 18, "60 to 80": 9, "80 to 100": 9, "100 to 120": 5, "120 to 140": 3, "over 140": 5}, "percent_of_heat_by_branch": {"1": 18, "2": 26, "3": 23, "4": 1, "5": 6, "6": 3, "7 to 42": 23}, "modes_that_carry_the_most_heat": [{"branch": 3, "at": "q = (1/9, 1/9, 1/9)", "equivalent_wavevectors": 8, "frequency_cm-1": 24, "speed_km_per_s": 4.5, "lifetime_ps": 89, "percent_of_heat": 8.1}, {"branch": 3, "at": "q = (1/3, 1/9, 1/9)", "equivalent_wavevectors": 24, "frequency_cm-1": 43, "speed_km_per_s": 4.0, "lifetime_ps": 24, "percent_of_heat": 3.7}, {"branch": 3, "at": "q = (2/9, 0, 0)", "equivalent_wavevectors": 6, "frequency_cm-1": 25, "speed_km_per_s": 4.1, "lifetime_ps": 56, "percent_of_heat": 3.0}, {"branch": 3, "at": "q = (2/9, 2/9, 0)", "equivalent_wavevectors": 12, "frequency_cm-1": 37, "speed_km_per_s": 4.1, "lifetime_ps": 34, "percent_of_heat": 3.0}, {"branch": 2, "at": "q = (1/3, 1/9, 1/9)", "equivalent_wavevectors": 24, "frequency_cm-1": 22, "speed_km_per_s": 2.0, "lifetime_ps": 64, "percent_of_heat": 2.6}, {"branch": 1, "at": "q = (1/3, 1/9, 1/9)", "equivalent_wavevectors": 24, "frequency_cm-1": 21, "speed_km_per_s": 2.3, "lifetime_ps": 51, "percent_of_heat": 2.6}, {"branch": 1, "at": "q = (2/9, 0, 0)", "equivalent_wavevectors": 6, "frequency_cm-1": 14, "speed_km_per_s": 2.3, "lifetime_ps": 160, "percent_of_heat": 2.5}, {"branch": 2, "at": "q = (2/9, 0, 0)", "equivalent_wavevectors": 6, "frequency_cm-1": 14, "speed_km_per_s": 2.3, "lifetime_ps": 160, "percent_of_heat": 2.5}], "heat_capacity_weighted_anharmonic_linewidth_percent_of_frequency": 1.1, "cubic_forces_at_classical_thermal_displacements_percent_of_harmonic": 20, "four_phonon_percent_of_heat_carrying_phonons_scattering": 5, "tunnelling_percent_of_conductivity": 5}, "structure": {"origin_choice": 2, "cell": {"a": 12.198}, "sites": [["Ca", "32e", 0.2368, 0.2368, 0.2368], ["As", "16c", 0, 0, 0], ["Se", "8b", 0.375, 0.375, 0.375]], "relaxed_in": "r²SCAN+rVV10", "starting_structure": "a calculated one from the Alexandria database"}, "ground_state": {"method": "r²SCAN+rVV10", "program": "dft", "energy_above_hull_meV_per_atom": 128, "magnetic_order": "none"}, "notes_on_the_results": {"notes": ["The conductivity would be 5% higher without four-phonon scattering, and 2% lower in the relaxation-time approximation.", "Our own correction for the longest sound waves, which phono3py's mesh samples poorly, gives 10% of the conductivity.", "The grains' walls are taken to scatter every phonon. The conductivity in grains includes 0.21 W/(m K) of tunnelling, which was calculated again with the walls' scattering added to the modes' widths.", "Tunnelling isn't calculated again for the mean values without four-phonon scattering and with one isotope of each element, but is held at 0.22 W/(m K).", "By the fitted force constants, the lowest optical mode at Γ is 59 cm⁻¹, with 65% of its kinetic energy on As and 35% on Ca; and the lowest mode of the waves that double the cell, at L, is 37 cm⁻¹, moving the atoms mostly across the wavevector, with 43% of its kinetic energy on As, 43% on Ca and 14% on Se. Under 40 cm⁻¹ the fit can be off by tens of cm⁻¹, and can hide a weak instability. A mode can be low because its atoms are heavy, so these shares needn't show which atom is held most loosely.", "A separate calculation of its harmonic spectrum, by frozen waves, found no imaginary mode at its own wavevectors."]}, "run_times": {"this_property": ["Drawing of randomly displaced supercells: 2 s on 4 vCPUs (AMD EPYC).", "r²SCAN+rVV10 single point, 48 runs: from 6 s (42 atoms, 4 k-points) to 94 s (70 atoms, 9 k-points) on 16 vCPUs, summing to 27 min.", "r²SCAN DFPT permittivity and Born charges with their ground state (14 atoms, 4×4×4 k-mesh, further k-points of its own for the field's response): 18 s on 16 vCPUs (Intel Xeon).", "phono3py and FourPhonon, phonon Boltzmann transport with three-phonon scattering and randomly sampled four-phonon processes, after a fit of force constants to given forces (14 atoms, 729 three-phonon q-points): 2.1 min on 16 vCPUs (AMD EPYC).", "Together these used 7.8 vCPU-hours."]}}